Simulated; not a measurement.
{"formula": "CuMg2InSe4", "space_group": "Cm", "property": "lattice thermal conductivity", "of": {"temperature_K": 600}, "method": {"name": "the phonons' Boltzmann equation with three-phonon, four-phonon and isotope scattering, and wave-like tunnelling between branches, on forces from r²SCAN+rVV10", "program": "The DFT code, phono3py 4.13 and FourPhonon 1.3, with our own scripts for the force constants", "known_error": "In our tests near 300 K, some in PBEsol, crystals that were too anharmonic for this method or had imaginary modes came out at 0.3 to 4 times the measured value."}, "notes": ["The crystal is taken as perfectly ordered, and any mixing of its elements on one kind of site, as in a solid solution, would usually lower the conductivity, and greatly if their masses differ widely.", "An element's sites are numbered in the order in which the structure lists them.", "Wavevectors q are in the reciprocal axes of the conventional cell.", "The remaining notes are on the crystal's structure and ground state.", "r²SCAN+rVV10 puts Cu's and Ag's filled d levels too high, so such a compound's gap is typically 0.6 to 1.1 eV too narrow, and can close."], "caution": "Some of these results are doubtful; see the notes after them.", "values": {"conductivity_W_per_m_K": null}, "structure": {"cell": {"a": 15.263, "b": 4.158, "c": 7.186, "beta": 118.16}, "sites": [["Cu", "2a", 0, 0, 0], ["Mg", "2a", 0.247, 0, 0.587], ["Mg", "2a", 0.743, 0, 0.0988], ["In", "2a", 0.4896, 0, 0.5177], ["Se", "2a", 0.1809, 0, 0.194], ["Se", "2a", 0.4372, 0, 0.809], ["Se", "2a", 0.6842, 0, 0.6994], ["Se", "2a", 0.9367, 0, 0.2609]], "relaxed_in": "r²SCAN+rVV10", "starting_structure": "a calculated one, made by putting other elements into a structure from the Materials Project or the Crystallography Open Database and relaxing it with the learned potential PET-OMat"}, "ground_state": {"method": "r²SCAN+rVV10", "program": "dft", "energy_above_hull_meV_per_atom": 45, "magnetic_order": "none"}, "notes_on_the_results": {"notes": ["The conductivity isn't settled, since in displacements as large as thermal motion's at 600 K the cubic forces are 32.9% of the harmonic ones, and we trust force constants of the lattice at rest only up to 30%. Its phonons' widths are on average 6.2% of their frequencies. The fitted force constants give no imaginary phonon.", "The solution itself came to 1.81 W/(m K), as a mean over directions. That and the figures below may be far off, and count as no values. In our tests, crystals that were too anharmonic mostly came out at 0.4 to 0.9 times their measured conductivities, but CuI at 4 times. The force constants were fitted to the forces in 178 randomly displaced supercells, without the long-range forces of Born charges, for which the crystal's gap in r²SCAN+rVV10 is too narrow.", "By direction, the solution came to 1.82 W/(m K) along a, 2.01 along b and 1.61 along c.", "The heat capacity is 1.62 MJ/(m³ K). In displacements as large as classical thermal motion's, the cubic forces are 33% of the harmonic ones. The strongest bonds set that figure, which says little of a loosely held atom. Over all the modes, most of which carry little heat, the phonons' widths are on average 6.2% of their frequencies, and would be 3.3% without four-phonon scattering. Four-phonon collisions make 28% of the scattering of those that carry the heat.", "Half of the heat is carried by phonons below 31 cm⁻¹, and nine tenths below 85, in a spectrum that reaches 335 and whose widest gap runs from 231 to 256. Half is carried by free paths of over 28 nm, in modes that hold 0.80% of the heat capacity. Half is carried by phonons that are faster than 1.8 km/s, and half by those that live longer than 14 ps. These medians follow whichever modes still carry the heat, so more scattering can raise them.", "By frequency, in steps of 10 cm⁻¹ from zero, the shares of the heat are 3, 21, 24, 14, 9, 7, 5, 5, 4 and 3%, with 5% above 100. By branch, counted from the lowest at each wavevector, the first 6 carry 26, 31, 17, 3, 4 and 4%, and the other 18 together 17%.", "These are the 8 modes with the largest shares of the heat on this mesh of 1,350 wavevectors, each with its number of equivalent wavevectors, its frequency, speed and lifetime, and their joint share: branch 2 at q = (1/5, 0, 0), ×2, 10 cm⁻¹, 2.0 km/s, 260 ps, 3.3%; branch 3 at q = (1/5, 0, 0), ×2, 21 cm⁻¹, 4.3 km/s, 45 ps, 2.5%; branch 2 at q = (1/5, 1/15, 0), ×4, 16 cm⁻¹, 2.1 km/s, 77 ps, 2.0%; branch 2 at q = (2/9, 0, −1/9), ×2, 13 cm⁻¹, 2.2 km/s, 120 ps, 2.0%; branch 3 at q = (0, 1/15, 0), ×2, 23 cm⁻¹, 4.1 km/s, 32 ps, 2.0%; branch 1 at q = (1/5, 0, 0), ×2, 9 cm⁻¹, 1.7 km/s, 190 ps, 1.7%; branch 3 at q = (1/45, 0, −1/9), ×2, 23 cm⁻¹, 4.0 km/s, 31 ps, 1.7%; branch 1 at q = (1/5, 1/15, 0), ×4, 14 cm⁻¹, 2.0 km/s, 65 ps, 1.5%. The modes nearest Γ also stand for the longer waves that the mesh misses, so their shares, and those of the lowest frequencies, depend on the mesh. The four-phonon rates are sampled at random, so the lifetime and share of a mode that is scattered mostly that way can be far off.", "It would be 40% higher without four-phonon scattering, 1% higher with one isotope of each element, and 1% lower by relaxation times, which treat every collision as resisting the flow. Tunnelling between modes gives 9% of it, or 0.16 W/(m K), which is left out of the shares of the heat above. Our own correction for the longest sound waves, which phono3py's mesh samples poorly, gives 12% of the conductivity. In grains of 100 nm, whose walls scatter every phonon, it is 1.29 W/(m K), or 71% as much. Of the heat in those grains, tunnelling aside, half is carried below 42 cm⁻¹ and nine tenths below 93, and the lowest three branches carry 62%. With the bulk crystal's tunnelling, the conductivity within such a grain is 1.15 W/(m K) along a, 1.56 along b and 1.20 along c. Tunnelling isn't calculated again for the mean values without four-phonon scattering, with one isotope of each element and in grains, but is held at 0.16 W/(m K).", "By the fitted force constants, the lowest optical mode at Γ is 44 cm⁻¹, moving the atoms mostly along b, with 55% of its kinetic energy on Se (28% on Se2 and 16% on Se3) and 36% on Cu; and the lowest mode of the waves that double the cell, at the zone-boundary point q = (1, 0, 0), is 32 cm⁻¹, moving the atoms mostly along b, with 46% of its kinetic energy on Se (27% on Se2 and 17% on Se4), 27% on Cu and 26% on In. Under 40 cm⁻¹ the fit can be off by tens of cm⁻¹, and can hide a weak instability.", "At 600 K its phonons are strongly damped. Heat then also shifts their frequencies, which is left out, and can change the value by a third or more.", "A separate calculation of its harmonic spectrum, by frozen waves, found no imaginary mode at its own wavevectors."]}, "run_times": {"this_property": ["Drawing of randomly displaced supercells: 1 s on 4 vCPUs (Intel Xeon).", "r²SCAN+rVV10 single point, 182 runs: from 15 s (24 atoms, 36 k-points) to 1.7 min (40 atoms, 50 k-points) on 16 vCPUs (AMD EPYC), summing to 96 min.", "phono3py and FourPhonon, phonon Boltzmann transport with three-phonon scattering and randomly sampled four-phonon processes, after a fit of force constants to given forces (8 atoms, 1,350 three-phonon q-points): 6.8 min on 16 vCPUs (AMD EPYC).", "Together these used 27 vCPU-hours."]}}